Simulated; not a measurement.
{"formula": "Na2PuSnTe4", "space_group": "P2/m", "property": "Mössbauer parameters", "of": {"nucleus": "119Sn"}, "method": {"name": "r²SCAN+rVV10", "program": "dft", "known_error": "In our tests its isomer shifts missed 27 measured ones by 0.12 mm/s on average, and its splittings were typically a quarter off, and too large for tin(II)."}, "notes": ["The parameters are for atoms at rest. Velocities are for the γ ray of 23.87 keV. The splitting has the sign of eQVzz, for the excited level's tabulated quadrupole moment Q of −132 mb (Stone, IAEA, INDC(NDS)-0833, 2021).", "The hyperfine field rests on the calculated magnetic order, leaves out its orbital and dipolar parts, and isn't given as a value. At Sb in Pd₂MnSb it was 15% too large (Phys. Rev. C 13, OSTI 7362589).", "The isomer shift is against CaSnO₃ or SnO₂, from the density at the nucleus by a straight line that is fitted to the measured shifts of 27 sites. How well it ranks similar crystals hasn't been tested.", "Spin–orbit coupling is left out, which can move the gradients at and beside Pu, Sn and Te. In our tests it moved some heavy elements' by next to nothing, and Bi's in Bi₂Se₃ by over half.", "The gradients are those of the magnetic state, whose order, uneven filling of the orbitals or slight distortion can give a site a gradient or an asymmetry that the structure's symmetry forbids.", "The remaining notes are on the crystal's structure and ground state.", "A partly filled 5f shell has several states in r²SCAN, and a calculation can end in one that is up to 0.1 eV per atom above the lowest, with another gap and another ranking of the magnetic orders. In our tests, r²SCAN's volumes for metals with moments on plutonium ran from 6% too small to 10% too large.", "The ground state's moments on plutonium are the spins alone, without the orbital moments that spin–orbit coupling brings. The real moments on plutonium, and their order, may be quite different, and in many such metals they vanish.", "DFT can miss strong correlation in the 5f bands of plutonium, so the real states at the Fermi level may be quite different.", "r²SCAN+rVV10 can give a metal moments that are too large, or that the real one lacks, and can choose the wrong order."], "caution": "The crystal's structure or ground state is in some doubt; see the notes after the results.", "values": {"sites": {"Sn": {"isomer_shift_mm_per_s": 2.92, "quadrupole_splitting_mm_per_s": -0.16, "Vzz_1e21_V_per_m2": 1.9, "asymmetry": 0.13, "Vzz_axis": "along c", "contact_hyperfine_field_T": null}}}, "structure": {"cell": {"a": 7.797, "b": 4.404, "c": 7.789, "beta": 108.97}, "sites": [["Na", "1a", 0, 0, 0], ["Na", "1f", 0, 0.5, 0.5], ["Pu", "1e", 0.5, 0.5, 0], ["Sn", "1g", 0.5, 0, 0.5], ["Te", "2m", 0.2635, 0, 0.7493], ["Te", "2n", 0.2646, 0.5, 0.2579]], "relaxed_in": "r²SCAN+rVV10", "starting_structure": "a calculated one from the Alexandria database"}, "ground_state": {"method": "r²SCAN+rVV10", "program": "dft", "energy_above_hull_meV_per_atom": 22, "magnetic_order": "ferrimagnetic", "kind_of_order_is_decided_in_this_method": false}, "notes_on_the_results": {"notes": ["At Sn the calculation gives a contact hyperfine field of +16.3 T, counted as positive along the crystal's net spin moment.", "By Löwdin's projections, Sn's valence shell holds 1.71 s and 1.98 p electrons, of which the p orbital along the axis of Vzz holds 0.64 electrons, and the two across it 0.67 each on average. These counts move charge from anions to cations, so they compare only between sites with like neighbours, and to about 0.03 electron. In our tests an imbalance of under 0.2 electron followed the gradient poorly. In a few test crystals an s electron was worth about +3.6 mm/s of shift, and a p electron −0.4.", "The remaining notes are on the crystal's structure and ground state.", "Its opposed Pu moments are equal, as in an antiferromagnet, and it counts as ferrimagnetic only because the cell that was calculated lacks the symmetry that relates their sites in the structure that is given.", "In its magnetic order, a distortion shifts atoms by up to 0.02 Å, which is averaged out in the structure that is given.", "Spin–orbit coupling takes the ground state's density of states at the Fermi level from 0.38 to 0.51 per eV per atom."]}, "run_times": {"this_property": ["r²SCAN+rVV10 single point with electric field gradients, with its SCF unconverged, 2 runs (16 atoms, spin-polarised): 9.4 min (210 k-points) and 21 min (384 k-points) on 16 vCPUs (Intel Xeon).", "r²SCAN+rVV10 single point with electric field gradients, 2 runs (16 atoms, spin-polarised): 12 min (210 k-points) and 23 min (384 k-points) on 32 vCPUs (Intel Xeon).", "r²SCAN+rVV10 single point, with its SCF unconverged (16 atoms, 224 k-points, spin-polarised): 12 min on 16 vCPUs (Intel Xeon).", "r²SCAN+rVV10 single point (16 atoms, 224 k-points, spin-polarised): 26 min on 32 vCPUs (Intel Xeon).", "Together these used 44 vCPU-hours."]}}